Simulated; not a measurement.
{"film": "amorphous In–Ga–Zn oxide (In:Ga:Zn = 4:2:3)", "defect": "an oxygen vacancy", "method": "Plane-wave PAW DFT in VASP 6.6.1, with the potentials In_d, Ga_d_GW, Zn, O and H, at 450 eV, in a periodic amorphous cell of about 72 metal atoms, made self-consistent at the one k-point (¼, ¼, ¼). Each run begins with a rough one in PBEsol, which in a charged cell gives a BRMIX warning, as it starts from neutral atoms. Every run is a single point at a structure that r²SCAN relaxed in our DFT code, in a cell that a learned potential had quenched. A defect's structure is a minimum from a search about one site. It needn't be the lowest there, nor its charge the stable one. The cell has one defect for about 100 O, and a uniform background cancels any charge. Its O are matched to the perfect film's by the least movement, which also names any vacant site, and a distance from the defect is from the nearest of that site and its H. r²SCAN and LAK are meta-GGAs, and HSE06 is a screened hybrid. A shift is a core electron's binding energy, as XPS sees it, less its element's mean in the perfect cell. An initial-state shift has no hole, and is that of the depth of r²SCAN's 1s level, for the metals too. A shift with the hole comes from the cost in total energy of taking an electron from one atom's O 1s, In 3d, Ga 2p or Zn 2p shell and out of the cell, while the valence electrons relax, without spin, and the atoms and the other core electrons are held. That cost less the 1s level's depth is set against its mean over eight O, or two atoms of that metal, drawn at random from the perfect cell, and the difference is added to the initial-state shift. A defect's cell is aligned with the perfect one on the levels of the half of the atoms that lie furthest from the defect. The atoms described are any hydroxyl's O, the nearest metal to any H on metal and, where electrons are trapped, the nearby metal or pair of metals whose spheres gain most s electrons in r²SCAN. Beside an H, those must also match the metals that hold the electrons in our DFT code. If that leaves no O or no metal, the most changed one is added, which is that within 4 Å whose 1s level the defect moves most, up or down. In, Ga and Zn count as bonded to O within 2.65, 2.35 and 2.5 Å, and to H within 2.45, 2.2 and 2.25, and H to O within 1.3.", "film's_making": "The film is modelled by 6 cubic, periodic and stoichiometric cells of 168 atoms, with no surface and no hydrogen of their own. A learned potential cooled each from a melt, at 10 K/ps from 1,900 to 700 K, at no pressure. 2 more of this film's cells were dropped for beginning to crystallise. r²SCAN relaxed the cells to zero pressure, though a cube keeps a shear stress of about 1 GPa, and aged them: it put a vacancy (neutral, and +2) or a proton at each O, or a hydride beside each metal atom, relaxed, undid that and relaxed again, and kept any form that was over 0.04 eV lower with no O–O or metal–metal bond. A wider search can still find lower ones. A sputtered or ALD film isn't made so, and its structure may differ.", "known_errors": "An initial-state shift can have the wrong sign beside a defect: in our first 450 or so defects, r²SCAN's hole added 0.4 to 1.0 eV at a hydroxyl, and took 0.3 to 1.0 eV from a metal with trapped electrons, 0.2 ± 0.1 from a hydride's metal and 0.1 ± 0.2 from an O beside a vacancy. Beside a charged defect that was alone, with no free carriers, the shifts would be roughly 0.2 eV higher for each positive charge and lower for each negative one, which can be 100% of them, and that isn't added. The few drawn atoms leave the zero of the shifts with a hole unsure by about 0.04 eV, or 8% of a shift of 0.5 eV. In five defects' cells, a cutoff of 600 eV or four k-points moved r²SCAN's shifts by at most 0.01 eV, or 2% of their mean size. Between gases, such shifts were within about 5% of those of PySCF with all electrons, though each metal had only two or three gases. No larger cell was tried, and no second code has repeated a film.", "lab_check": "Against hydroxyls' measured O 1s shifts in eight crystalline hydroxides and oxyhydroxides, r²SCAN's were 14% (0.16 eV) off on average, mostly too small, which passes our bar of 25%. LAK's and HSE06's were 12% off. In amorphous InGaZnO₄, ZnGa₂O₄ and ZnAl₂O₄, seven separations of O 1s from a metal's line, less the same in that metal's own oxide, were 92% (0.23 eV) off in r²SCAN, which misses that bar, though the sources themselves scatter by 0.1 to 0.3 eV. The shifts of metal–metal bonds in GaSe and InSe had the right sign and were 33% too small, but are too few for a test. No shift at a vacancy or a hydride was checked.", "series": "XPS shifts: oxygen vacancies in amorphous In–Ga–Zn oxide (In:Ga:Zn = 4:2:3)", "cell": {"name": "cell 1, site 87", "atoms_with_no_defect": "In32 Ga16 Zn24 O96", "side_Å": 12.83, "film's_density_g/cm³": 6.04}, "charge": "+2", "metals_about_the_vacant_site_in_the_perfect_film": "In3Ga", "atoms_within_4_Å_of_the_defect_or_described_below,_by_their_numbers_in_this_cell,_xyz_in_Å": "the vacant site: 0.00 0.00 0.00; O 72: 0.13 -1.18 1.08; O 74: 0.60 0.57 -1.84; In 28: 1.30 -1.41 -0.72; In 3: 0.40 2.28 -0.54; In 2: -2.73 -0.15 -0.11; O 101: -1.80 1.72 -1.25; Ga 36: 1.28 -0.93 2.45; O 154: -2.26 0.27 1.85; O 80: -0.45 -2.74 -1.00; O 78: -0.71 2.73 1.12; O 130: 2.41 0.36 1.87; In 19: -1.13 -2.81 1.09; Zn 71: -1.06 1.56 2.70; In 24: -1.34 0.62 -3.03; O 151: 3.25 -0.53 -1.02; O 138: 2.61 2.25 -0.65; O 73: 0.32 0.35 3.48; O 142: -2.80 -0.72 -2.18; O 146: 2.27 -2.79 0.68; O 102: -2.89 -2.31 0.02; In 5: 2.74 1.10 -2.47; O 85: 1.70 -2.35 -2.60; In 23: 3.87 0.82 0.54", "atoms": [{"line": "O 1s of atom 74", "is": "the most changed O within 4 Å", "neighbours_(and_how_many_O_each_metal_has)": "In at 2.16 Å (5 O), In at 2.27 Å (5 O), In at 2.29 Å (6 O), In at 2.38 Å (6 O)", "from_the_defect_Å": 2.02, "in_the_perfect_film": "In at 2.12 Å (5 O), In at 2.16 Å (6 O), In at 2.25 Å (6 O), In at 2.37 Å (6 O)", "moved_from_there_Å": 1.27, "initial-state_shift_in_r²SCAN_eV": 0.42, "of_which_the_change_from_the_perfect_film_eV": 0.62, "shift_with_the_hole_eV": {"r²SCAN": 0.05, "LAK": 0.08, "HSE06": 0.08}}, {"line": "In 3d of atom 3", "is": "the most changed metal within 4 Å", "neighbours": "O at 2.05, 2.16, 2.16, 2.21 and 2.38 Å; nearest metal Zn at 3.19 Å", "from_the_defect_Å": 2.38, "in_the_perfect_film": "O at 2.10, 2.16, 2.20, 2.20, 2.32 and 2.39 Å; nearest metal Zn at 3.23 Å", "moved_from_there_Å": 0.06, "initial-state_shift_in_r²SCAN_eV": 0.57, "of_which_the_change_from_the_perfect_film_eV": 0.57, "shift_with_the_hole_eV": {"r²SCAN": 0.48, "LAK": 0.48, "HSE06": 0.54}}], "other_atoms_within_4_Å": {"columns": "the atom (and its neighbours), its distance from the defect in Å, its initial-state shift in r²SCAN, and the change in that from the perfect film, in eV", "rows": ["O 72 (In2Ga, was InGa2) 1.60 0.14 -0.20", "In 28 (6 O, was 5 O) 2.05 -0.08 0.01", "In 2 (5 O, was 6 O) 2.74 0.48 0.14", "O 101 (In3Ga) 2.79 0.46 0.34", "Ga 36 (4 O, was 5 O) 2.92 -0.06 -0.06", "O 154 (InGaZn, was InGa2Zn) 2.93 -0.35 -0.48", "O 80 (In3Zn) 2.95 -0.37 -0.19", "O 78 (InGaZn) 3.04 -0.02 0.21", "O 130 (In2Ga) 3.07 -0.58 0.04", "In 19 (5 O) 3.22 -0.01 -0.08", "Zn 71 (4 O, was 5 O) 3.30 -0.21 0.01", "In 24 (5 O) 3.37 0.21 0.31", "O 151 (In3Zn) 3.45 -0.25 0.08", "O 138 (In3Zn) 3.51 -0.01 0.49", "O 73 (InGaZn2) 3.52 -0.29 -0.16", "O 142 (In3Zn) 3.62 0.26 0.06", "O 146 (In2Zn) 3.66 -0.09 0.33", "O 102 (In4) 3.70 0.17 0.00", "In 5 (6 O) 3.85 -0.36 0.11", "O 85 (InZn3) 3.90 0.17 0.11", "In 23 (6 O) 3.99 -0.67 0.11"]}, "initial-state_shifts_in_r²SCAN_of_the_cell's_95_O": {"mean_change_from_the_perfect_film_of_the_14_within_4_Å_eV": 0.09, "greatest_eV": {"here": 1.08, "at_the_same_sites_in_the_perfect_film": 0.69}, "number_over_+0.8_eV": {"here": 1, "at_the_same_sites_in_the_perfect_film": 0}}, "rough_addition_to_the_shifts_beside_the_defect_if_it_were_alone,_with_no_background_or_free_carriers,_as_a_point_charge_in_the_film's_calculated_static_permittivity_eV": 0.4, "mean_seconds_for_one_hole_on_16_vCPUs,_with_the_last_two_starting_from_r²SCAN's_orbitals": {"the start in PBEsol": 201, "r²SCAN": 316, "LAK": 372, "HSE06": 2428}, "run_times": ["r²SCAN ground state, with core levels and field gradients, in VASP, 2 runs (167 to 168 atoms): 425 to 719 s each on 16 vCPUs (AMD EPYC, Intel Xeon).", "single points with a core hole in r²SCAN, then LAK, then HSE06, in VASP, 2 runs (167 atoms): 3,136 to 3,500 s each on 16 vCPUs (Intel Xeon).", "LAK ground state, with core levels and field gradients, in VASP (167 atoms): 1,104 s on 16 vCPUs (AMD EPYC).", "HSE06 ground state, with core levels and field gradients, in VASP (167 atoms): 4,451 s on 16 vCPUs (AMD EPYC)."]}